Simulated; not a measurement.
{"formula": "Ba2Ag2ThSe5", "space_group": "C2/m", "property": "refractive index and optical absorption", "method": {"name": "r²SCAN+rVV10 by independent particles, moved to HSE06's gap, without excitons, local fields, phonons or spin–orbit coupling", "program": "dft", "known_error": "In our tests on 54 crystals with direct gaps over 1.2 eV, it missed the refractive index measured below the gap by 3% on average, while Abbe numbers were about a quarter too high, and absorption near the edge was often only half the measured."}, "notes": ["The onsets share the error of HSE06's gap. In our tests on 80 compounds of Cu or Ag, HSE06 missed the measured gap by 0.35 eV on average, and was usually too narrow.", "Coordinates of k are in the reciprocal axes of the conventional cell.", "The remaining notes are on the crystal's structure and ground state.", "r²SCAN+rVV10 puts Cu's and Ag's filled d levels too high, so such a compound's gap is typically 0.6 to 1.1 eV too narrow, and can close."], "caution": "Some of these results are doubtful; see the notes after them.", "values": {"refractive_index_at_long_wavelengths": 2.56, "electronic_permittivity": 6.56, "refractive_index_at_589_nm": 2.79, "refractive_index_at_589_nm_by_polarisation": {"along a": 2.74, "perpendicular to the ab plane": 2.79, "along b": 2.84}, "birefringence_at_long_wavelengths": 0.065, "birefringence_at_589_nm": 0.103, "abbe_number": null, "onset_of_direct_absorption_at_1_per_μm_eV": 1.99, "onset_above_band_gap_eV": 0.29, "onset_of_direct_absorption_at_10_per_μm_eV": 3.2, "direct_absorption_at_589_nm_per_μm": 1.3, "efficiency_of_an_ideal_solar_cell_0.5_μm_thick_by_direct_absorption_percent": 15.9}, "structure": {"cell": {"a": 14.374, "b": 4.391, "c": 10.209, "beta": 117.76}, "sites": [["Ag", "4i", 0.4297, 0, 0.6944], ["Ba", "4i", 0.1677, 0, 0.7091], ["Th", "2a", 0, 0, 0], ["Se", "2d", 0, 0.5, 0.5], ["Se", "4i", 0.1684, 0, 0.302], ["Se", "4i", 0.383, 0, 0.0556]], "relaxed_in": "r²SCAN+rVV10", "starting_structure": "a calculated one, made by putting other elements into a structure from the Materials Project or the Crystallography Open Database and relaxing it with the learned potential PET-OMat"}, "ground_state": {"method": "r²SCAN+rVV10", "program": "dft", "energy_above_hull_meV_per_atom": 0, "magnetic_order": "none"}, "notes_on_the_results": {"notes": ["Every transition is moved up by 0.41 eV, which makes the least direct gap 1.96 eV, as in HSE06. The band gap in HSE06 is 1.70 eV, and without phonons nothing is absorbed between the two.", "The transition across r²SCAN+rVV10's least direct gap, at the zone-boundary point k = (1, 0, 0), is weak: its Kane energy 2|p|²/m is 0.63 eV, as a mean over polarisations. The first transition at that point whose mean Kane energy is 1 eV or more lies 1.60 eV higher.", "Some polarisation reaches 1 per μm at 1.96 eV, and at 2.39 eV all of them do, a spread of 0.44 eV. The first polarisation lies at 30° from c and the last along b, 90° apart.", "Up to 9 eV, the mean ε₂, smoothed by 0.1 eV, has peaks of 9.2 at 4.0 eV and 7.7 at 6.8 eV.", "Light of 589 nm lies above the direct gap, so the index there is the real part of a complex one, which we haven't tested and which can change fast with the wavelength. The mean index rises by 0.1369 from 656 to 486 nm, for an Abbe number of 13.1, which doesn't count, since the crystal absorbs at or near those wavelengths.", "Sunlight (AM1.5G) offers 22.4 mA/cm² above the band gap of 1.70 eV, of which a film 500 nm thick on a mirror, with no reflection at its front, absorbs 12.4 by direct transitions. With only the radiative loss of a perfect absorber with that gap, a film's efficiency would be 15.9%.", "Spin–orbit coupling, which is left out, narrows the band gap by 0.05 eV, but hardly changes the least direct one."]}, "run_times": {"this_property": ["HSE06 single point with band energies (10 atoms, 54 k-points, bands at 3 k-points): 33 s on 16 vCPUs (AMD EPYC).", "r²SCAN+rVV10 single point with independent-particle optics (10 atoms, 81 k-points, 148 bands, k·p interpolation between the k-points): 1.8 min on 4 vCPUs (Intel Xeon).", "r²SCAN+rVV10 single point with independent-particle optics (10 atoms, 81 k-points, 1 k-point for the optics, 41 empty bands): 62 s on 4 vCPUs (Intel Xeon).", "Together these used 20 vCPU-minutes."]}}